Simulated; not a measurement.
{"fragment": "I", "formula": "I", "covered_by": "F*, 10 in the cell, or 9.9 a nm²", "face": "Rh(111)", "about": "Part of a network of reactions for the thermal atomic layer deposition of Rh on itself. The slab was cut from the crystal at rev-vdW-DF2's lattice (a = 3.811 Å), and is 6.6 Å thick, with its lowest 50% of atoms held. In rev-vdW-DF2's tests of this slab with Cl, CO and an adatom, a finer k-mesh than the energies' moved an energy of adsorption by up to 0.01 eV (0.6%), a wider cell (where the site was the same) by 0.04 eV (2.1%), and more held layers by 0.06 eV (3.0%), where the percentages are of those energies' mean size. The clean slab has no moment in rev-vdW-DF2, but r²SCAN+rVV10 has a magnetic state that is 3 meV an atom lower, which isn't used.", "method": "Plane-wave PAW DFT in our DFT code. rev-vdW-DF2 made the structures and vibrations, from starts that learned potentials proposed, and r²SCAN+rVV10, optB88-vdW and RPBE are single points on those structures. optB88-vdW is close kin to rev-vdW-DF2, so their agreement shows little. RPBE has no dispersion, so it binds large fragments too weakly, to the slab and to each other. A star marks what is adsorbed. Energies are electronic, with no zero-point energy unless they say so. PET-MAD ran with D3 dispersion. The slab is Rh64, with its lowest 32 atoms held, in a cell of 1.01 nm² by 22.5 Å, with a dipole correction. Its k-mesh is 2×2 shifted for structures and 3×3 shifted for energies, which are extrapolated from a Gaussian smearing of 0.2 eV. Each energy had a search for lower electronic states. rev-vdW-DF2's also tested for a magnet, and the other methods have spin only where it found one. In a bond or a structure the slab's atoms are marked (s) and the layer's (l), and z is from the slab's highest atom under the layer alone. Atoms count as bonded within 1.22 times the sum of their covalent radii plus 0.1 Å, and hollows of different stacking aren't told apart. Wavenumbers are with the slab held still, so by the reduced mass the stretch of a bond to one of its atoms is too low, by up to about half where that atom is much the lighter. The layer is held still too, so the stretch of a heavy atom's bond to one of its light atoms can be several times too low. The layer's copies are spectators, and whatever the equation names is added to them. Every structure has that same count, which stay whole on the slab but are arranged anew, and its energy is taken against the layer alone, as its own search arranged it, which needn't be the lowest way. What is added can squeeze the spectators into the rest of a small cell, which can cost more than on a wide face at this coverage. Only a metal atom that is added, bare or in a complex, may bond to spectators, and not if one of its ligands is their like. Any other bond to one counts as another species, and so as another step. Whether such a layer would form, or last at a process's temperature, isn't tested here.", "the_layer_alone_in_rev-vdW-DF2": {"copies_by_their_bonds": {"F to 2 Rh": 4, "F to 1 Rh": 3, "F to 3 Rh": 3}}, "known_errors": ["Against 9 binding energies of H, O and small molecules on Ru, Rh and Ir, derived from measurements, the mean absolute error was 0.33 eV (29% of the mean size) in rev-vdW-DF2, 0.49 (43%) in r²SCAN+rVV10, 0.33 (29%) in optB88-vdW and 0.29 (25%) in RPBE. In rev-vdW-DF2, all of them were too strong. RPBE's error is mostly that of NH₃ and two alkanes, which it binds too weakly or not at all. In rev-vdW-DF2, 7 differences between them of over 0.2 eV (0.61 on average) were 25% off, and 100% had the right sign. So rev-vdW-DF2 missed our pass mark (0.2 eV and 25%, with differences under 50% off and 85% right in sign). Trends between faces are barely tested. No measured case had a halogen, a precursor or a large ligand, or was on Mo or a compound.", "That check is of clean faces. Among spectators only two values were checked, water's binding among O on Ru and CO's barrier to burning among O on Rh (with 0.44 of a layer, against the measured 0.5), and the mean absolute error was 0.18 eV (20% of the mean size) in rev-vdW-DF2, 0.33 (37%) in r²SCAN+rVV10, 0.18 (21%) in optB88-vdW and 0.27 (30%) in RPBE. These are too few for a pass.", "A lower arrangement may exist. A fragment that is no step's reactant has seldom had such a start.", "Of 161 random states and tops on covered faces, a search twice as long from another seed found one lower by over 0.1 eV for 29 (18%), by 1.12 eV at most, and only a higher one for 25. It found one for 1 of the 2 that had none.", "In 14 random cases with no spin in the narrower cells, VASP's r²SCAN+rVV10 gave the saddles' heights over their two ends within 0.008 eV of this program's on average (1.0% of their mean size), and 0.04 eV at worst."], "search": "The learned potential PET-MAD relaxed 72 starts, and then 32 changes to the lowest. Some were set aside, as it bonded to a spectator (6 starts). Another learned potential relaxed the lowest again. DFT relaxed 5 of the proposed structures.", "reaction": "I(g) → I*", "its_energy_eV": {"covered": {"rev-vdW-DF2": -2.95, "r²SCAN+rVV10": -3.11, "optB88-vdW": -2.88, "RPBE": -1.95, "range": "1.16 eV, 43% of their mean size (0.23 eV without RPBE)", "signs": "agree"}, "clean": {"rev-vdW-DF2": -3.4, "r²SCAN+rVV10": -3.62, "optB88-vdW": -3.31, "RPBE": -2.64}}, "rise_from_the_clean_face_eV": {"rev-vdW-DF2": 0.44, "r²SCAN+rVV10": 0.51, "optB88-vdW": 0.43, "RPBE": 0.69, "range": "0.26 eV, 50% of their mean size (0.08 eV without RPBE)", "signs": "agree"}, "in_rev-vdW-DF2": {"bonded": "I to 3 Rh", "bonded_on_the_clean_face": "I to 3 Rh", "bonds_to_the_slab_Å": {"I1–Rh(s)": [2.63, 2.63, 2.63]}, "bader_charge_e": 0.33, "work_function_eV": {"the_layer_alone": 7.8, "with_it": 7.13}, "wavenumbers_cm-1": "85 86 150", "to_the_nearest_spectators_Å": ["I1–F(l) 3.10", "I1–F(l) 3.15", "I1–F(l) 3.17"], "structure_Å": "I1 0.00 0.00 2.07; Rh(s) 0.01 -1.55 -0.06; Rh(s) -1.33 0.78 -0.06; Rh(s) 1.37 0.79 -0.03; F(l) -0.01 3.09 1.90; F(l) 2.67 -1.65 1.89; F(l) -2.76 -1.56 1.90"}, "run_times": ["a search for a fragment's layers with the learned potential PET-MAD (88 atoms): 1,709 s on 16 vCPUs (AMD EPYC).", "anneals by molecular dynamics, and relaxations with a learned potential, and not DFT (74 atoms): 104 s on one shared H100.", "relaxations with a learned potential, and not DFT, 2 runs (74 to 75 atoms): 1 to 2 s each on one shared H100.", "rev-vdW-DF2 relaxation of a slab in our DFT code, 9 runs (74 to 75 atoms): 43 to 183 s each on 16 vCPUs (AMD EPYC, Intel Xeon).", "rev-vdW-DF2 single point on a slab in our DFT code, with a search for lower electronic states, 3 runs (74 to 75 atoms): 16 to 418 s each on 16 vCPUs (AMD EPYC, Intel Xeon).", "a search for a fragment's poses with the learned potential PET-MAD (65 atoms): 43 s on 16 vCPUs (AMD EPYC).", "a search for a fragment's poses among spectators with the learned potential PET-MAD (75 atoms): 217 s on 16 vCPUs (Intel Xeon).", "r²SCAN+rVV10 single point on a slab in our DFT code, with a search for lower electronic states, 2 runs (74 to 75 atoms): 117 to 164 s each on 16 vCPUs (AMD EPYC).", "optB88-vdW single point on a slab in our DFT code, with a search for lower electronic states, 2 runs (74 to 75 atoms): 38 to 103 s each on 16 vCPUs (AMD EPYC, Intel Xeon).", "RPBE single point on a slab in our DFT code, with a search for lower electronic states, 2 runs (74 to 75 atoms): 30 to 39 s each on 16 vCPUs (AMD EPYC).", "rev-vdW-DF2 force constants of an adsorbate by finite differences in our DFT code (75 atoms): 103 s on 16 vCPUs (AMD EPYC)."]}